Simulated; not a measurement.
{"material": "amorphous Hf₀.₇Sm₀.₃O₁.₈₅ on 4H-SiC", "family": "amorphous insulators on GaN and silicon carbide", "design": {"channel": "4H-SiC", "host": "Hf", "guest": "Sm", "share": 0.3, "nitrogen": 0}, "what": "one periodic stack of amorphous Hf₀.₇Sm₀.₃O₁.₈₅ and 4H-SiC(0001), with two interfaces", "formula": "Hf23Sm10C120H24O73Si120", "method": "Quenched from the melt with the learned potential PET-MAD, and partly relaxed in r²SCAN (our DFT code) with the channel's inner planes held. The barriers use this stack's line-up, HSE06 edges for the channel, and dielectric-dependent PBE0 edges for the vibrating glass. The channel is two mirrored halves, whose backs are capped with hydrogen and face each other across a gap.", "check_against_measurements": {"summary": "Barriers for holes were compared with 18 photoemission values from three groups, mostly of simple oxides on GaN. A change of insulator within one group's values was 0.63 eV off, against 1.03 eV for predicting no change, but among the metal oxides alone it was hardly better than predicting no change. Barriers for electrons failed the same check (1.6 eV off, no better than no change), and oxynitrides, the interface's own dipole and the other properties are unchecked.", "properties": {"barrier for holes": {"bar": "missed, with an error in a change of 0.63 eV, where 0.5 was allowed and predicting no change gives 1.03", "least_change_taken_as_resolved": "0.65 eV"}}, "failed": {"barrier for electrons": "an error in a change of 1.63 eV, against a bar of 0.50 and 1.60 for predicting no change"}}, "known_limit": "Against 12 measured cases on GaN and SiC, ten of this method's conduction edges were within about 0.8 eV, as often high as low. MgO's was about 3 eV too low, and that of an oxide of Al and Ti 1.5 eV too high. So a change in the barrier for electrons between insulators was no better than predicting none. Where our DFT code holds a lanthanide's 4f shell in the core, it uses pslibrary's PAW files with an added f projector. That projector was set by agreement with VASP, so a repeat in VASP isn't wholly independent.", "caveats": ["The learned potential treated Sm as Y. DFT has Sm with its 4f shell in the core, so the edges leave out any 4f levels.", "By our own rule, a cell is partly crystallised if its cations' strongest Bragg peak is over half a perfect crystal's. Glassy ones have 0.15 to 0.4 of it, and some lie between.", "The hybrid's gaps of these glasses can miss those of real films by about 2 eV either way. Silica's is 9.9 eV against a measured 8.9 (Afanas'ev and Stesmans, 2000), and MgO's barriers on GaN are 2.3 eV for holes and 0.1 for electrons, against a measured 1.2 and 2.8 (Supardan and colleagues, 2019)."], "against_photoemission": "This very pair wasn't compared. In the check's HfO₂ on 4H-SiC, the insulator's conduction edge over the channel's valence edge is 0.23 eV above one group's measured value, and the barrier for holes is 0.57 eV above one group's measured value. This design may miss by another amount.", "quench_ps": 13.8, "partly_crystallised": false, "strongest_bragg_peak_of_the_cations": 0.322, "barriers_ev": {"electrons": 0.883, "holes": 2.017}, "r2scan_gap_at_one_k_point_ev": 3.124, "largest_force_left_ev_angstrom": 0.048, "structure_from_learned_potential": {"lattice_angstrom": [[9.228, 5.328, 0.0], [-9.228, 5.328, 0.0], [0.0, 0.0, 44.521]], "sites_fractional": [["Si", 0.9966, 0.5012, 0.616], ["Si", 0.1637, 0.8366, 0.6168], ["Si", 0.0073, 0.0078, 0.6148], ["Si", 0.1674, 0.3444, 0.6153], ["Si", 0.3351, 0.6732, 0.6169], ["Si", 0.3335, 0.1749, 0.614], ["Si", 0.5037, 0.5071, 0.6169], ["Si", 0.6695, 0.8365, 0.6159], ["Si", 0.4989, 0.009, 0.6173], ["Si", 0.6635, 0.3363, 0.6159], ["Si", 0.8327, 0.6693, 0.6161], ["Si", 0.8384, 0.1693, 0.6139], ["C", 0.1661, 0.6695, 0.6027], ["C", 0.332, 0.004, 0.6021], ["C", 0.1681, 0.1758, 0.6009], ["C", 0.337, 0.5077, 0.6022], ["C", 0.5024, 0.8409, 0.6033], ["C", 0.5014, 0.3396, 0.6011], ["C", 0.6678, 0.6712, 0.6014], ["C", 0.8358, 0.0011, 0.6013], ["C", 0.668, 0.1704, 0.6023], ["C", 0.8316, 0.502, 0.6019], ["C", 0.9998, 0.8368, 0.6017], ["C", 0.0004, 0.3385, 0.6005], ["Si", 0.1665, 0.6669, 0.5596], ["Si", 0.333, 0.0002, 0.5593], ["Si", 0.1668, 0.1683, 0.5587], ["Si", 0.3342, 0.5015, 0.5594], ["Si", 0.5004, 0.8347, 0.5597], ["Si", 0.5005, 0.3349, 0.5589], ["Si", 0.6667, 0.6674, 0.5591], ["Si", 0.8335, 0.9995, 0.5588], ["Si", 0.6665, 0.1671, 0.5593], ["Si", 0.8328, 0.5001, 0.5593], ["Si", 0.9998, 0.8337, 0.5592], ["Si", 0.0002, 0.3345, 0.5586], ["C", 0.1667, 0.5, 0.545], ["C", 0.3333, 0.8333, 0.545], ["C", 0.1667, 1.0, 0.545], ["C", 0.3333, 0.3333, 0.545], ["C", 0.5, 0.6667, 0.545], ["C", 0.5, 0.1667, 0.545], ["C", 0.6667, 0.5, 0.545], ["C", 0.8333, 0.8333, 0.545], ["C", 0.6667, 1.0, 0.545], ["C", 0.8333, 0.3333, 0.545], ["C", 0.0, 0.6667, 0.545], ["C", 0.0, 0.1667, 0.545], ["Si", 0.1667, 0.5, 0.5024], ["Si", 0.3333, 0.8333, 0.5024], ["Si", 0.1667, 1.0, 0.5024], ["Si", 0.3333, 0.3333, 0.5024], ["Si", 0.5, 0.6667, 0.5024], ["Si", 0.5, 0.1667, 0.5024], ["Si", 0.6667, 0.5, 0.5024], ["Si", 0.8333, 0.8333, 0.5024], ["Si", 0.6667, 1.0, 0.5024], ["Si", 0.8333, 0.3333, 0.5024], ["Si", 0.0, 0.6667, 0.5024], ["Si", 0.0, 0.1667, 0.5024], ["C", 0.1667, 0.6667, 0.4883], ["C", 0.3333, 0.0, 0.4883], ["C", 0.1667, 0.1667, 0.4883], ["C", 0.3333, 0.5, 0.4883], ["C", 0.5, 0.8333, 0.4883], ["C", 0.5, 0.3333, 0.4883], ["C", 0.6667, 0.6667, 0.4883], ["C", 0.8333, 0.0, 0.4883], ["C", 0.6667, 0.1667, 0.4883], ["C", 0.8333, 0.5, 0.4883], ["C", 0.0, 0.8333, 0.4883], ["C", 0.0, 0.3333, 0.4883], ["Si", 0.1667, 0.6667, 0.4459], ["Si", 0.3333, 0.0, 0.4459], ["Si", 0.1667, 0.1667, 0.4459], ["Si", 0.3333, 0.5, 0.4459], ["Si", 0.5, 0.8333, 0.4459], ["Si", 0.5, 0.3333, 0.4459], ["Si", 0.6667, 0.6667, 0.4459], ["Si", 0.8333, 0.0, 0.4459], ["Si", 0.6667, 0.1667, 0.4459], ["Si", 0.8333, 0.5, 0.4459], ["Si", 0.0, 0.8333, 0.4459], ["Si", 0.0, 0.3333, 0.4459], ["C", 1.0, 0.5, 0.4319], ["C", 0.1667, 0.8333, 0.4319], ["C", 0.0, 0.0, 0.4319], ["C", 0.1667, 0.3333, 0.4319], ["C", 0.3333, 0.6667, 0.4319], ["C", 0.3333, 0.1667, 0.4319], ["C", 0.5, 0.5, 0.4319], ["C", 0.6667, 0.8333, 0.4319], ["C", 0.5, 1.0, 0.4319], ["C", 0.6667, 0.3333, 0.4319], ["C", 0.8333, 0.6667, 0.4319], ["C", 0.8333, 0.1667, 0.4319], ["Si", 1.0, 0.5, 0.3893], ["Si", 0.1667, 0.8333, 0.3893], ["Si", 0.0, 0.0, 0.3893], ["Si", 0.1667, 0.3333, 0.3893], ["Si", 0.3333, 0.6667, 0.3893], ["Si", 0.3333, 0.1667, 0.3893], ["Si", 0.5, 0.5, 0.3893], ["Si", 0.6667, 0.8333, 0.3893], ["Si", 0.5, 1.0, 0.3893], ["Si", 0.6667, 0.3333, 0.3893], ["Si", 0.8333, 0.6667, 0.3893], ["Si", 0.8333, 0.1667, 0.3893], ["C", 0.1667, 0.6667, 0.3752], ["C", 0.3333, 0.0, 0.3752], ["C", 0.1667, 0.1667, 0.3752], ["C", 0.3333, 0.5, 0.3752], ["C", 0.5, 0.8333, 0.3752], ["C", 0.5, 0.3333, 0.3752], ["C", 0.6667, 0.6667, 0.3752], ["C", 0.8333, 0.0, 0.3752], ["C", 0.6667, 0.1667, 0.3752], ["C", 0.8333, 0.5, 0.3752], ["C", 0.0, 0.8333, 0.3752], ["C", 0.0, 0.3333, 0.3752], ["H", 0.1667, 0.6667, 0.3511], ["H", 0.3333, 0.0, 0.3511], ["H", 0.1667, 0.1667, 0.3511], ["H", 0.3333, 0.5, 0.3511], ["H", 0.5, 0.8333, 0.3511], ["H", 0.5, 0.3333, 0.3511], ["H", 0.6667, 0.6667, 0.3511], ["H", 0.8333, 0.0, 0.3511], ["H", 0.6667, 0.1667, 0.3511], ["H", 0.8333, 0.5, 0.3511], ["H", 0.0, 0.8333, 0.3511], ["H", 0.0, 0.3333, 0.3511], ["Si", 0.997, 0.4957, 0.9984], ["Si", 0.1675, 0.8313, 0.0005], ["Si", 0.9976, 0.9987, 0.9996], ["Si", 0.1652, 0.3332, 0.9999], ["Si", 0.3371, 0.6712, 0.9983], ["Si", 0.3292, 0.1659, 0.9991], ["Si", 0.4983, 0.4999, 0.9994], ["Si", 0.6648, 0.8336, 0.0006], ["Si", 0.4985, 0.0018, 0.0002], ["Si", 0.6671, 0.3341, 0.999], ["Si", 0.8324, 0.6651, 0.0008], ["Si", 0.8293, 0.1639, 0.0006], ["C", 0.1656, 0.6631, 0.0128], ["C", 0.3315, 0.0011, 0.0142], ["C", 0.1636, 0.1653, 0.0139], ["C", 0.3334, 0.5017, 0.0132], ["C", 0.5, 0.8354, 0.0145], ["C", 0.4987, 0.3328, 0.0127], ["C", 0.6642, 0.6654, 0.0139], ["C", 0.833, 0.9993, 0.0142], ["C", 0.6656, 0.1684, 0.014], ["C", 0.833, 0.4987, 0.014], ["C", 0.9998, 0.8334, 0.0137], ["C", 0.9978, 0.3312, 0.0137], ["Si", 0.1664, 0.6656, 0.0559], ["Si", 0.333, 0.0005, 0.0565], ["Si", 0.1659, 0.1661, 0.0564], ["Si", 0.3336, 0.5007, 0.0561], ["Si", 0.4998, 0.8335, 0.0565], ["Si", 0.4998, 0.3331, 0.056], ["Si", 0.6657, 0.6661, 0.0565], ["Si", 0.8336, 0.0001, 0.0567], ["Si", 0.6665, 0.1673, 0.0565], ["Si", 0.8334, 0.4995, 0.0564], ["Si", 0.0002, 0.8337, 0.0564], ["Si", 0.9997, 0.3332, 0.0563], ["C", 0.1667, 0.5, 0.0706], ["C", 0.3333, 0.8333, 0.0706], ["C", 0.1667, 1.0, 0.0706], ["C", 0.3333, 0.3333, 0.0706], ["C", 0.5, 0.6667, 0.0706], ["C", 0.5, 0.1667, 0.0706], ["C", 0.6667, 0.5, 0.0706], ["C", 0.8333, 0.8333, 0.0706], ["C", 0.6667, 1.0, 0.0706], ["C", 0.8333, 0.3333, 0.0706], ["C", 0.0, 0.6667, 0.0706], ["C", 0.0, 0.1667, 0.0706], ["Si", 0.1667, 0.5, 0.1131], ["Si", 0.3333, 0.8333, 0.1131], ["Si", 0.1667, 1.0, 0.1131], ["Si", 0.3333, 0.3333, 0.1131], ["Si", 0.5, 0.6667, 0.1131], ["Si", 0.5, 0.1667, 0.1131], ["Si", 0.6667, 0.5, 0.1131], ["Si", 0.8333, 0.8333, 0.1131], ["Si", 0.6667, 1.0, 0.1131], ["Si", 0.8333, 0.3333, 0.1131], ["Si", 0.0, 0.6667, 0.1131], ["Si", 0.0, 0.1667, 0.1131], ["C", 0.1667, 0.6667, 0.1273], ["C", 0.3333, 0.0, 0.1273], ["C", 0.1667, 0.1667, 0.1273], ["C", 0.3333, 0.5, 0.1273], ["C", 0.5, 0.8333, 0.1273], ["C", 0.5, 0.3333, 0.1273], ["C", 0.6667, 0.6667, 0.1273], ["C", 0.8333, 0.0, 0.1273], ["C", 0.6667, 0.1667, 0.1273], ["C", 0.8333, 0.5, 0.1273], ["C", 0.0, 0.8333, 0.1273], ["C", 0.0, 0.3333, 0.1273], ["Si", 0.1667, 0.6667, 0.1697], ["Si", 0.3333, 0.0, 0.1697], ["Si", 0.1667, 0.1667, 0.1697], ["Si", 0.3333, 0.5, 0.1697], ["Si", 0.5, 0.8333, 0.1697], ["Si", 0.5, 0.3333, 0.1697], ["Si", 0.6667, 0.6667, 0.1697], ["Si", 0.8333, 0.0, 0.1697], ["Si", 0.6667, 0.1667, 0.1697], ["Si", 0.8333, 0.5, 0.1697], ["Si", 0.0, 0.8333, 0.1697], ["Si", 0.0, 0.3333, 0.1697], ["C", 1.0, 0.5, 0.1837], ["C", 0.1667, 0.8333, 0.1837], ["C", 0.0, 0.0, 0.1837], ["C", 0.1667, 0.3333, 0.1837], ["C", 0.3333, 0.6667, 0.1837], ["C", 0.3333, 0.1667, 0.1837], ["C", 0.5, 0.5, 0.1837], ["C", 0.6667, 0.8333, 0.1837], ["C", 0.5, 1.0, 0.1837], ["C", 0.6667, 0.3333, 0.1837], ["C", 0.8333, 0.6667, 0.1837], ["C", 0.8333, 0.1667, 0.1837], ["Si", 1.0, 0.5, 0.2262], ["Si", 0.1667, 0.8333, 0.2262], ["Si", 0.0, 0.0, 0.2262], ["Si", 0.1667, 0.3333, 0.2262], ["Si", 0.3333, 0.6667, 0.2262], ["Si", 0.3333, 0.1667, 0.2262], ["Si", 0.5, 0.5, 0.2262], ["Si", 0.6667, 0.8333, 0.2262], ["Si", 0.5, 1.0, 0.2262], ["Si", 0.6667, 0.3333, 0.2262], ["Si", 0.8333, 0.6667, 0.2262], ["Si", 0.8333, 0.1667, 0.2262], ["C", 0.1667, 0.6667, 0.2404], ["C", 0.3333, 0.0, 0.2404], ["C", 0.1667, 0.1667, 0.2404], ["C", 0.3333, 0.5, 0.2404], ["C", 0.5, 0.8333, 0.2404], ["C", 0.5, 0.3333, 0.2404], ["C", 0.6667, 0.6667, 0.2404], ["C", 0.8333, 0.0, 0.2404], ["C", 0.6667, 0.1667, 0.2404], ["C", 0.8333, 0.5, 0.2404], ["C", 0.0, 0.8333, 0.2404], ["C", 0.0, 0.3333, 0.2404], ["H", 0.1667, 0.6667, 0.2644], ["H", 0.3333, 0.0, 0.2644], ["H", 0.1667, 0.1667, 0.2644], ["H", 0.3333, 0.5, 0.2644], ["H", 0.5, 0.8333, 0.2644], ["H", 0.5, 0.3333, 0.2644], ["H", 0.6667, 0.6667, 0.2644], ["H", 0.8333, 0.0, 0.2644], ["H", 0.6667, 0.1667, 0.2644], ["H", 0.8333, 0.5, 0.2644], ["H", 0.0, 0.8333, 0.2644], ["H", 0.0, 0.3333, 0.2644], ["O", 0.3309, 0.9841, 0.8527], ["O", 0.9941, 0.7358, 0.8507], ["O", 0.4962, 0.3587, 0.9052], ["O", 0.4188, 0.5115, 0.8199], ["Hf", 0.8615, 0.0009, 0.6797], ["Hf", 0.6464, 0.6688, 0.816], ["O", 0.8248, 0.6578, 0.9645], ["Hf", 0.7159, 0.496, 0.7605], ["O", 0.685, 0.2266, 0.8932], ["O", 0.4266, 0.3342, 0.7057], ["O", 0.5069, 0.2721, 0.8456], ["Hf", 0.0845, 0.8495, 0.6946], ["O", 0.3571, 0.6927, 0.962], ["O", 0.5356, 0.6807, 0.7112], ["O", 0.9292, 0.2037, 0.8507], ["O", 0.8551, 0.164, 0.6504], ["O", 0.3381, 0.0, 0.911], ["O", 0.8997, 0.9957, 0.8915], ["O", 0.0146, 0.1168, 0.7109], ["O", 0.6481, 0.3223, 0.6532], ["Hf", 0.445, 0.9903, 0.8134], ["Sm", 0.8194, 0.2373, 0.8104], ["O", 0.2744, 0.7286, 0.9025], ["O", 0.0727, 0.8865, 0.7425], ["O", 0.6274, 0.229, 0.7127], ["O", 0.6257, 0.9407, 0.911], ["Sm", 0.9756, 0.0152, 0.7543], ["O", 0.3339, 0.0682, 0.7913], ["O", 0.2189, 0.1875, 0.8526], ["O", 0.9913, 0.9929, 0.961], ["Hf", 0.6825, 0.5475, 0.9337], ["O", 0.3396, 0.6846, 0.654], ["O", 0.7253, 0.5385, 0.7166], ["Hf", 0.0787, 0.2147, 0.8805], ["O", 0.6777, 0.3417, 0.9615], ["O", 0.9842, 0.4866, 0.653], ["O", 0.5347, 0.7798, 0.8026], ["O", 0.9326, 0.1995, 0.7704], ["O", 0.0502, 0.8473, 0.9013], ["Hf", 0.3637, 0.1611, 0.8795], ["Sm", 0.1613, 0.5457, 0.6857], ["Sm", 0.5047, 0.8588, 0.6845], ["O", 0.6301, 0.0616, 0.8405], ["O", 0.971, 0.3824, 0.7183], ["Sm", 0.9817, 0.5991, 0.8132], ["O", 0.834, 0.4137, 0.8394], ["O", 0.4933, 0.0225, 0.6548], ["O", 0.3285, 0.5802, 0.7614], ["O", 0.5953, 0.6199, 0.7652], ["O", 0.8269, 0.4051, 0.7751], ["O", 0.8248, 0.6616, 0.6524], ["Hf", 0.542, 0.778, 0.7556], ["O", 0.6919, 0.5857, 0.8555], ["O", 0.2255, 0.2895, 0.7656], ["Sm", 0.2922, 0.9294, 0.7495], ["O", 0.5088, 0.3562, 0.7685], ["O", 0.0263, 0.0286, 0.6519], ["Hf", 0.6779, 0.6365, 0.6848], ["O", 0.4975, 0.4923, 0.961], ["Hf", 0.8292, 0.3305, 0.9338], ["Hf", 0.6916, 0.4026, 0.8686], ["O", 0.4932, 0.004, 0.964], ["Hf", 0.1621, 0.9716, 0.936], ["Sm", 0.7209, 0.1323, 0.7432], ["Hf", 0.188, 0.7998, 0.8738], ["Hf", 0.3145, 0.3466, 0.9332], ["O", 0.609, 0.1, 0.7846], ["O", 0.2005, 0.1516, 0.9098], ["Hf", 0.0984, 0.3861, 0.7542], ["O", 0.9788, 0.47, 0.9618], ["O", 0.1757, 0.336, 0.9636], ["Hf", 0.3108, 0.6215, 0.8083], ["O", 0.7344, 0.7247, 0.9114], ["O", 0.7798, 0.8479, 0.8384], ["O", 0.222, 0.395, 0.9002], ["O", 0.9073, 0.2088, 0.9118], ["O", 0.2092, 0.6768, 0.8398], ["O", 0.5205, 0.5199, 0.6533], ["O", 0.8683, 0.8294, 0.6978], ["Sm", 0.8136, 0.3029, 0.681], ["O", 0.8078, 0.4908, 0.9092], ["Sm", 0.353, 0.2734, 0.8083], ["Hf", 0.7421, 0.0867, 0.8767], ["O", 0.6774, 0.8384, 0.6541], ["Hf", 0.8152, 0.9871, 0.9356], ["Sm", 0.2109, 0.2444, 0.6841], ["O", 0.6736, 0.8427, 0.9641], ["Hf", 0.8586, 0.7901, 0.8735], ["O", 0.4802, 0.9053, 0.7319], ["O", 0.8078, 0.6427, 0.7948], ["O", 0.1745, 0.8357, 0.9639], ["O", 0.0992, 0.4794, 0.7946], ["O", 0.1483, 0.8348, 0.653], ["O", 0.281, 0.0337, 0.7022], ["Hf", 0.4222, 0.8533, 0.9319], ["O", 0.3367, 0.1907, 0.6505], ["O", 0.235, 0.4241, 0.7148], ["O", 0.3196, 0.8104, 0.7881], ["O", 0.1667, 0.7317, 0.7096], ["Hf", 0.4728, 0.1927, 0.684], ["O", 0.747, 0.9305, 0.7531], ["O", 0.1668, 0.3646, 0.6519], ["Hf", 0.4114, 0.4485, 0.7418], ["O", 0.8172, 0.1528, 0.9633], ["O", 0.3108, 0.1658, 0.9621], ["O", 0.7217, 0.0497, 0.6977]]}, "structure_after_r2scan": {"lattice_angstrom": [[9.228, 5.328, 0.0], [-9.228, 5.328, 0.0], [0.0, 0.0, 44.521]], "sites_fractional": [["Si", 0.9972, 0.499, 0.6161], ["Si", 0.1644, 0.8337, 0.6161], ["Si", 0.0063, 0.004, 0.6146], ["Si", 0.1677, 0.3405, 0.615], ["Si", 0.334, 0.6688, 0.6156], ["Si", 0.3335, 0.1714, 0.613], ["Si", 0.5034, 0.5038, 0.6165], ["Si", 0.6684, 0.8326, 0.6156], ["Si", 0.4989, 0.0068, 0.6164], ["Si", 0.6637, 0.3344, 0.6157], ["Si", 0.833, 0.6674, 0.6165], ["Si", 0.8387, 0.1664, 0.6141], ["C", 0.1656, 0.6668, 0.6022], ["C", 0.3319, 0.0012, 0.6014], ["C", 0.1673, 0.1722, 0.6006], ["C", 0.3368, 0.504, 0.6016], ["C", 0.5021, 0.8384, 0.603], ["C", 0.5014, 0.3371, 0.6008], ["C", 0.6679, 0.6685, 0.6014], ["C", 0.8351, 0.9983, 0.6012], ["C", 0.669, 0.1689, 0.6022], ["C", 0.832, 0.5006, 0.6022], ["C", 0.9997, 0.8341, 0.6016], ["C", 0.0004, 0.3359, 0.6007], ["Si", 0.1661, 0.6663, 0.5594], ["Si", 0.3329, 0.9996, 0.5591], ["Si", 0.1665, 0.1677, 0.5586], ["Si", 0.3342, 0.5006, 0.5592], ["Si", 0.5005, 0.8344, 0.5596], ["Si", 0.5007, 0.3347, 0.5588], ["Si", 0.6669, 0.6669, 0.5592], ["Si", 0.8335, 0.999, 0.5588], ["Si", 0.6669, 0.1671, 0.5593], ["Si", 0.8329, 0.4999, 0.5594], ["Si", 0.9995, 0.8331, 0.5592], ["Si", 0.0002, 0.3341, 0.5587], ["C", 0.1667, 0.5, 0.545], ["C", 0.3333, 0.8333, 0.545], ["C", 0.1667, 1.0, 0.545], ["C", 0.3333, 0.3333, 0.545], ["C", 0.5, 0.6667, 0.545], ["C", 0.5, 0.1667, 0.545], ["C", 0.6667, 0.5, 0.545], ["C", 0.8333, 0.8333, 0.545], ["C", 0.6667, 1.0, 0.545], ["C", 0.8333, 0.3333, 0.545], ["C", 0.0, 0.6667, 0.545], ["C", 0.0, 0.1667, 0.545], ["Si", 0.1667, 0.5, 0.5024], ["Si", 0.3333, 0.8333, 0.5024], ["Si", 0.1667, 1.0, 0.5024], ["Si", 0.3333, 0.3333, 0.5024], ["Si", 0.5, 0.6667, 0.5024], ["Si", 0.5, 0.1667, 0.5024], ["Si", 0.6667, 0.5, 0.5024], ["Si", 0.8333, 0.8333, 0.5024], ["Si", 0.6667, 1.0, 0.5024], ["Si", 0.8333, 0.3333, 0.5024], ["Si", 0.0, 0.6667, 0.5024], ["Si", 0.0, 0.1667, 0.5024], ["C", 0.1667, 0.6667, 0.4883], ["C", 0.3333, 0.0, 0.4883], ["C", 0.1667, 0.1667, 0.4883], ["C", 0.3333, 0.5, 0.4883], ["C", 0.5, 0.8333, 0.4883], ["C", 0.5, 0.3333, 0.4883], ["C", 0.6667, 0.6667, 0.4883], ["C", 0.8333, 0.0, 0.4883], ["C", 0.6667, 0.1667, 0.4883], ["C", 0.8333, 0.5, 0.4883], ["C", 0.0, 0.8333, 0.4883], ["C", 0.0, 0.3333, 0.4883], ["Si", 0.1667, 0.6667, 0.4459], ["Si", 0.3333, 0.0, 0.4459], ["Si", 0.1667, 0.1667, 0.4459], ["Si", 0.3333, 0.5, 0.4459], ["Si", 0.5, 0.8333, 0.4459], ["Si", 0.5, 0.3333, 0.4459], ["Si", 0.6667, 0.6667, 0.4459], ["Si", 0.8333, 0.0, 0.4459], ["Si", 0.6667, 0.1667, 0.4459], ["Si", 0.8333, 0.5, 0.4459], ["Si", 0.0, 0.8333, 0.4459], ["Si", 0.0, 0.3333, 0.4459], ["C", 1.0, 0.5, 0.4319], ["C", 0.1667, 0.8333, 0.4319], ["C", 0.0, 0.0, 0.4319], ["C", 0.1667, 0.3333, 0.4319], ["C", 0.3333, 0.6667, 0.4319], ["C", 0.3333, 0.1667, 0.4319], ["C", 0.5, 0.5, 0.4319], ["C", 0.6667, 0.8333, 0.4319], ["C", 0.5, 1.0, 0.4319], ["C", 0.6667, 0.3333, 0.4319], ["C", 0.8333, 0.6667, 0.4319], ["C", 0.8333, 0.1667, 0.4319], ["Si", 1.0, 0.5, 0.3893], ["Si", 0.1667, 0.8333, 0.3893], ["Si", 0.0, 0.0, 0.3893], ["Si", 0.1667, 0.3333, 0.3893], ["Si", 0.3333, 0.6667, 0.3893], ["Si", 0.3333, 0.1667, 0.3893], ["Si", 0.5, 0.5, 0.3893], ["Si", 0.6667, 0.8333, 0.3893], ["Si", 0.5, 1.0, 0.3893], ["Si", 0.6667, 0.3333, 0.3893], ["Si", 0.8333, 0.6667, 0.3893], ["Si", 0.8333, 0.1667, 0.3893], ["C", 0.1667, 0.6667, 0.3752], ["C", 0.3333, 0.0, 0.3752], ["C", 0.1667, 0.1667, 0.3752], ["C", 0.3333, 0.5, 0.3752], ["C", 0.5, 0.8333, 0.3752], ["C", 0.5, 0.3333, 0.3752], ["C", 0.6667, 0.6667, 0.3752], ["C", 0.8333, 0.0, 0.3752], ["C", 0.6667, 0.1667, 0.3752], ["C", 0.8333, 0.5, 0.3752], ["C", 0.0, 0.8333, 0.3752], ["C", 0.0, 0.3333, 0.3752], ["H", 0.1667, 0.6667, 0.3511], ["H", 0.3333, 0.0, 0.3511], ["H", 0.1667, 0.1667, 0.3511], ["H", 0.3333, 0.5, 0.3511], ["H", 0.5, 0.8333, 0.3511], ["H", 0.5, 0.3333, 0.3511], ["H", 0.6667, 0.6667, 0.3511], ["H", 0.8333, 0.0, 0.3511], ["H", 0.6667, 0.1667, 0.3511], ["H", 0.8333, 0.5, 0.3511], ["H", 0.0, 0.8333, 0.3511], ["H", 0.0, 0.3333, 0.3511], ["Si", 0.997, 0.4936, 0.9988], ["Si", 0.1675, 0.8285, 0.001], ["Si", 0.9977, 0.9966, 0.0004], ["Si", 0.1651, 0.3309, 0.0003], ["Si", 0.3364, 0.6683, 0.999], ["Si", 0.329, 0.1629, 0.9996], ["Si", 0.498, 0.4974, 0.9997], ["Si", 0.6645, 0.8306, 0.0011], ["Si", 0.4984, 0.9991, 0.0005], ["Si", 0.6671, 0.3315, 0.9994], ["Si", 0.8319, 0.6629, 0.0007], ["Si", 0.8291, 0.1619, 0.0015], ["C", 0.1652, 0.6608, 0.0132], ["C", 0.3316, 0.9986, 0.0144], ["C", 0.1638, 0.1635, 0.0142], ["C", 0.3332, 0.4994, 0.0134], ["C", 0.4999, 0.8331, 0.0147], ["C", 0.4986, 0.3304, 0.0129], ["C", 0.6642, 0.6632, 0.0141], ["C", 0.8327, 0.9973, 0.0145], ["C", 0.6651, 0.166, 0.0143], ["C", 0.833, 0.4972, 0.0141], ["C", 0.9997, 0.831, 0.0138], ["C", 0.998, 0.3294, 0.014], ["Si", 0.1662, 0.6651, 0.0561], ["Si", 0.3331, 0.0, 0.0566], ["Si", 0.1658, 0.1657, 0.0565], ["Si", 0.3336, 0.5004, 0.0562], ["Si", 0.4997, 0.8331, 0.0566], ["Si", 0.4998, 0.3327, 0.0561], ["Si", 0.6656, 0.6656, 0.0565], ["Si", 0.8335, 0.9997, 0.0568], ["Si", 0.6662, 0.1668, 0.0566], ["Si", 0.8334, 0.4992, 0.0564], ["Si", 0.0, 0.8331, 0.0565], ["Si", 0.9997, 0.3328, 0.0564], ["C", 0.1667, 0.5, 0.0706], ["C", 0.3333, 0.8333, 0.0706], ["C", 0.1667, 1.0, 0.0706], ["C", 0.3333, 0.3333, 0.0706], ["C", 0.5, 0.6667, 0.0706], ["C", 0.5, 0.1667, 0.0706], ["C", 0.6667, 0.5, 0.0706], ["C", 0.8333, 0.8333, 0.0706], ["C", 0.6667, 1.0, 0.0706], ["C", 0.8333, 0.3333, 0.0706], ["C", 0.0, 0.6667, 0.0706], ["C", 0.0, 0.1667, 0.0706], ["Si", 0.1667, 0.5, 0.1131], ["Si", 0.3333, 0.8333, 0.1131], ["Si", 0.1667, 1.0, 0.1131], ["Si", 0.3333, 0.3333, 0.1131], ["Si", 0.5, 0.6667, 0.1131], ["Si", 0.5, 0.1667, 0.1131], ["Si", 0.6667, 0.5, 0.1131], ["Si", 0.8333, 0.8333, 0.1131], ["Si", 0.6667, 1.0, 0.1131], ["Si", 0.8333, 0.3333, 0.1131], ["Si", 0.0, 0.6667, 0.1131], ["Si", 0.0, 0.1667, 0.1131], ["C", 0.1667, 0.6667, 0.1273], ["C", 0.3333, 0.0, 0.1273], ["C", 0.1667, 0.1667, 0.1273], ["C", 0.3333, 0.5, 0.1273], ["C", 0.5, 0.8333, 0.1273], ["C", 0.5, 0.3333, 0.1273], ["C", 0.6667, 0.6667, 0.1273], ["C", 0.8333, 0.0, 0.1273], ["C", 0.6667, 0.1667, 0.1273], ["C", 0.8333, 0.5, 0.1273], ["C", 0.0, 0.8333, 0.1273], ["C", 0.0, 0.3333, 0.1273], ["Si", 0.1667, 0.6667, 0.1697], ["Si", 0.3333, 0.0, 0.1697], ["Si", 0.1667, 0.1667, 0.1697], ["Si", 0.3333, 0.5, 0.1697], ["Si", 0.5, 0.8333, 0.1697], ["Si", 0.5, 0.3333, 0.1697], ["Si", 0.6667, 0.6667, 0.1697], ["Si", 0.8333, 0.0, 0.1697], ["Si", 0.6667, 0.1667, 0.1697], ["Si", 0.8333, 0.5, 0.1697], ["Si", 0.0, 0.8333, 0.1697], ["Si", 0.0, 0.3333, 0.1697], ["C", 1.0, 0.5, 0.1837], ["C", 0.1667, 0.8333, 0.1837], ["C", 0.0, 0.0, 0.1837], ["C", 0.1667, 0.3333, 0.1837], ["C", 0.3333, 0.6667, 0.1837], ["C", 0.3333, 0.1667, 0.1837], ["C", 0.5, 0.5, 0.1837], ["C", 0.6667, 0.8333, 0.1837], ["C", 0.5, 1.0, 0.1837], ["C", 0.6667, 0.3333, 0.1837], ["C", 0.8333, 0.6667, 0.1837], ["C", 0.8333, 0.1667, 0.1837], ["Si", 1.0, 0.5, 0.2262], ["Si", 0.1667, 0.8333, 0.2262], ["Si", 0.0, 0.0, 0.2262], ["Si", 0.1667, 0.3333, 0.2262], ["Si", 0.3333, 0.6667, 0.2262], ["Si", 0.3333, 0.1667, 0.2262], ["Si", 0.5, 0.5, 0.2262], ["Si", 0.6667, 0.8333, 0.2262], ["Si", 0.5, 1.0, 0.2262], ["Si", 0.6667, 0.3333, 0.2262], ["Si", 0.8333, 0.6667, 0.2262], ["Si", 0.8333, 0.1667, 0.2262], ["C", 0.1667, 0.6667, 0.2404], ["C", 0.3333, 0.0, 0.2404], ["C", 0.1667, 0.1667, 0.2404], ["C", 0.3333, 0.5, 0.2404], ["C", 0.5, 0.8333, 0.2404], ["C", 0.5, 0.3333, 0.2404], ["C", 0.6667, 0.6667, 0.2404], ["C", 0.8333, 0.0, 0.2404], ["C", 0.6667, 0.1667, 0.2404], ["C", 0.8333, 0.5, 0.2404], ["C", 0.0, 0.8333, 0.2404], ["C", 0.0, 0.3333, 0.2404], ["H", 0.1667, 0.6667, 0.2644], ["H", 0.3333, 0.0, 0.2644], ["H", 0.1667, 0.1667, 0.2644], ["H", 0.3333, 0.5, 0.2644], ["H", 0.5, 0.8333, 0.2644], ["H", 0.5, 0.3333, 0.2644], ["H", 0.6667, 0.6667, 0.2644], ["H", 0.8333, 0.0, 0.2644], ["H", 0.6667, 0.1667, 0.2644], ["H", 0.8333, 0.5, 0.2644], ["H", 0.0, 0.8333, 0.2644], ["H", 0.0, 0.3333, 0.2644], ["O", 0.3365, 0.9799, 0.8554], ["O", 0.9966, 0.7161, 0.8526], ["O", 0.4954, 0.3491, 0.9074], ["O", 0.4186, 0.4913, 0.8212], ["Hf", 0.8552, 0.9878, 0.6793], ["Hf", 0.6457, 0.6531, 0.8157], ["O", 0.8231, 0.6549, 0.9644], ["Hf", 0.7116, 0.4789, 0.7595], ["O", 0.6859, 0.2163, 0.8939], ["O", 0.4315, 0.3285, 0.7049], ["O", 0.5101, 0.2638, 0.8481], ["Hf", 0.0863, 0.8341, 0.6941], ["O", 0.3549, 0.6868, 0.9626], ["O", 0.5251, 0.6621, 0.712], ["O", 0.9243, 0.1872, 0.8526], ["O", 0.8542, 0.1569, 0.6505], ["O", 0.332, 0.9864, 0.9126], ["O", 0.8926, 0.9806, 0.8933], ["O", 0.9996, 0.102, 0.7121], ["O", 0.647, 0.3214, 0.6531], ["Hf", 0.4274, 0.938, 0.8166], ["Sm", 0.8087, 0.2128, 0.8117], ["O", 0.2743, 0.7169, 0.9027], ["O", 0.0711, 0.8567, 0.7413], ["O", 0.6118, 0.2073, 0.713], ["O", 0.6225, 0.9309, 0.9128], ["Sm", 0.9566, 0.9759, 0.7541], ["O", 0.3113, 0.0202, 0.7967], ["O", 0.2161, 0.1719, 0.8548], ["O", 0.9906, 0.9893, 0.9618], ["Hf", 0.6797, 0.5327, 0.9345], ["O", 0.3368, 0.674, 0.6523], ["O", 0.7322, 0.5247, 0.7157], ["Hf", 0.076, 0.2015, 0.8821], ["O", 0.6787, 0.3376, 0.9618], ["O", 0.9859, 0.4843, 0.6531], ["O", 0.5294, 0.758, 0.8047], ["O", 0.9294, 0.1758, 0.7721], ["O", 0.0488, 0.842, 0.9018], ["Hf", 0.3663, 0.1546, 0.8815], ["Sm", 0.1677, 0.5321, 0.686], ["Sm", 0.4954, 0.8493, 0.6838], ["O", 0.6179, 0.0276, 0.8428], ["O", 0.9704, 0.3722, 0.7215], ["Sm", 0.9848, 0.5916, 0.8115], ["O", 0.8371, 0.4031, 0.84], ["O", 0.4936, 0.0223, 0.6538], ["O", 0.3199, 0.5475, 0.7632], ["O", 0.5848, 0.5948, 0.7657], ["O", 0.8149, 0.3827, 0.7754], ["O", 0.8261, 0.6623, 0.6531], ["Hf", 0.5193, 0.755, 0.7564], ["O", 0.6947, 0.5723, 0.8543], ["O", 0.2221, 0.2613, 0.7659], ["Sm", 0.3064, 0.9344, 0.7498], ["O", 0.5064, 0.3292, 0.7675], ["O", 0.0212, 0.0181, 0.6518], ["Hf", 0.6731, 0.6234, 0.6854], ["O", 0.4965, 0.4877, 0.9616], ["Hf", 0.8319, 0.3251, 0.9347], ["Hf", 0.6973, 0.394, 0.8692], ["O", 0.4946, 0.9999, 0.9643], ["Hf", 0.1559, 0.9637, 0.9373], ["Sm", 0.7132, 0.1142, 0.7448], ["Hf", 0.1913, 0.7971, 0.8757], ["Hf", 0.3139, 0.3405, 0.9341], ["O", 0.5832, 0.0662, 0.7867], ["O", 0.1982, 0.1435, 0.9115], ["Hf", 0.0944, 0.3608, 0.7557], ["O", 0.9792, 0.4671, 0.9622], ["O", 0.1742, 0.3309, 0.9639], ["Hf", 0.3096, 0.5956, 0.809], ["O", 0.7224, 0.6975, 0.9093], ["O", 0.787, 0.8334, 0.8375], ["O", 0.2206, 0.3849, 0.9005], ["O", 0.909, 0.2004, 0.9132], ["O", 0.2494, 0.7103, 0.8373], ["O", 0.5201, 0.5144, 0.653], ["O", 0.8585, 0.8189, 0.7001], ["Sm", 0.8125, 0.2969, 0.6824], ["O", 0.8106, 0.4819, 0.9097], ["Sm", 0.3472, 0.2427, 0.8092], ["Hf", 0.7373, 0.0712, 0.8783], ["O", 0.6746, 0.8301, 0.6538], ["Hf", 0.8155, 0.9862, 0.9373], ["Sm", 0.2024, 0.2221, 0.6844], ["O", 0.6742, 0.8374, 0.9646], ["Hf", 0.857, 0.7756, 0.874], ["O", 0.485, 0.8961, 0.732], ["O", 0.8078, 0.6319, 0.7928], ["O", 0.1752, 0.8299, 0.9643], ["O", 0.0948, 0.4545, 0.7974], ["O", 0.1516, 0.8296, 0.6524], ["O", 0.2711, 0.0287, 0.7007], ["Hf", 0.4184, 0.8462, 0.9328], ["O", 0.3365, 0.1832, 0.6493], ["O", 0.2289, 0.4007, 0.7167], ["O", 0.3292, 0.7786, 0.7823], ["O", 0.1913, 0.7355, 0.7074], ["Hf", 0.4713, 0.1849, 0.6821], ["O", 0.7262, 0.9018, 0.756], ["O", 0.1675, 0.3556, 0.6516], ["Hf", 0.4057, 0.4241, 0.7425], ["O", 0.8155, 0.1497, 0.9642], ["O", 0.3091, 0.1592, 0.9627], ["O", 0.7195, 0.0397, 0.6976]]}, "definitions": "The barrier for holes is the channel's valence edge less the insulator's, and that for electrons is the insulator's conduction edge less the channel's. By our own rule, the glass's valence edge passes over one filled level for every 20 anions, which in oxides usually puts it 0.2 to 0.7 eV under the highest, and with nitrogen can put it further. Its conduction edge passes over up to as many empty levels that are spread over fewer than ten atoms.", "run_times": ["r²SCAN and HSE06 on the channel's crystal in our DFT code (8 atoms): 8 s on 16 vCPUs (Intel Xeon).", "melt, quench and vibrations of the glass with PET-MAD, 6 runs (97 atoms): 1,700 to 1,896 s each on 4 vCPUs (AMD EPYC).", "r²SCAN relaxation of the glass in our DFT code, 6 runs (97 atoms): 146 to 876 s each on 16 vCPUs (AMD EPYC, Intel Xeon).", "levels of the glass in our DFT code, once with HSE06 and twice with dielectric-dependent PBE0, 6 runs (97 atoms): 410 to 712 s each on 16 vCPUs (AMD EPYC, Intel Xeon).", "melt and quench of the insulator on the channel with PET-MAD, 10 runs (274 atoms): 766 to 1,724 s each on 16 vCPUs (AMD EPYC, Intel Xeon).", "r²SCAN relaxation of the stack in our DFT code, 10 runs (370 atoms): 280 to 985 s each on 16 vCPUs (Intel Xeon)."]}